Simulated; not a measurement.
{"material": "amorphous Nb₇₃La₂₀Si₇ oxide", "nominal_atomic_percent": {"La": 6.13, "Nb": 22.36, "O": 69.37, "Si": 2.14}, "how_its_cells_were_made": "The learned potential PET-MAD-S 1.6 cooled 6 melts of about 98 atoms (starting temperature 3300 to 3700 K) at 72 to 82 K/ps, with its pressure corrected to DFT's, to 45% of their starting temperature, and then to 300 K in a few ps. VASP, in r²SCAN+rVV10 without spin, then relaxed each glass's atoms and volume at 0 K. Springs kept the hot anions from pairing. So fast a quench leaves more disorder than a real glass has, and the composition may really crystallise or unmix.", "cell": "Number 2 of 6. One cell's values scatter about the glass's.", "atoms_in_the_cell": {"La": 6, "Nb": 22, "O": 68, "Si": 2}, "structure": {"method": "A learned potential's quench, last relaxed in r²SCAN+rVV10 by our DFT code.", "cubic_cell_side_angstrom": 11.162, "positions_angstrom": {"La": [[8.06, 6.27, 5.88], [0.02, 3.22, 6.83], [1.78, 9.68, 0.74], [0.1, 4.79, 11.12], [4.52, 3.96, 9.61], [7.02, 10.43, 2.62]], "Nb": [[6.92, 2.57, 7.23], [1.6, 1.46, 10.14], [6.55, 9.52, 8.16], [9.72, 0.03, 11.09], [0.51, 10.79, 8.05], [9.13, 0.55, 5.42], [5.93, 2.55, 2.22], [3.72, 2.7, 5.36], [3.26, 6.03, 1.13], [5.24, 8.47, 5.51], [1.79, 8.19, 6.68], [8.19, 4.86, 1.75], [1.6, 10.78, 4.54], [9.84, 7.95, 9.06], [4.72, 0.33, 10.64], [8.72, 2.83, 9.87], [10.53, 5.09, 3.99], [2.83, 2.69, 1.61], [1.89, 5.97, 8.61], [10.59, 2.08, 2.95], [9.31, 8.16, 1.19], [6.52, 6.75, 10.38]], "O": [[9.79, 7.23, 4.51], [5.26, 9.96, 6.71], [1.13, 1.6, 8.33], [7.54, 3.07, 1.33], [1.22, 2.02, 2.38], [10.22, 11.09, 9.21], [8.35, 9.43, 8.38], [10.85, 8.62, 2.4], [2.45, 7.91, 8.38], [8.42, 7.59, 10.53], [8.24, 1.13, 10.52], [11.13, 8.92, 7.8], [3.64, 1.54, 9.56], [9.22, 2.12, 4.42], [7.03, 6.05, 1.01], [6.21, 4.4, 3.02], [4.35, 4.44, 4.85], [2.95, 0.96, 0.69], [5.95, 11.02, 9.26], [3.42, 5.19, 8.04], [5.88, 6.58, 4.73], [6.52, 1.46, 3.52], [1.8, 10.27, 6.54], [1.1, 6.49, 6.74], [4.11, 9.88, 11.09], [4.78, 6.24, 11.04], [10.04, 4.95, 5.77], [10.54, 2.52, 10.26], [2.38, 5.63, 10.47], [0.79, 8.79, 4.83], [10.5, 9.26, 10.99], [0.72, 6.39, 3.53], [10.59, 0.6, 6.64], [6.7, 8.01, 6.75], [6.62, 2.83, 9.09], [0.48, 0.49, 0.25], [6.54, 5.49, 9.16], [9.15, 6.75, 7.97], [0.33, 3.49, 4.33], [8.59, 10.3, 4.45], [8.58, 5.15, 3.58], [2.37, 3.27, 6.31], [7.98, 8.23, 2.39], [10.17, 3.84, 2.18], [2.81, 1.0, 4.92], [2.3, 10.18, 3.02], [2.27, 7.48, 1.29], [5.75, 0.91, 1.02], [0.06, 6.92, 9.78], [8.94, 2.87, 8.0], [1.99, 3.12, 10.89], [9.65, 1.05, 1.74], [4.01, 2.52, 3.14], [11.13, 0.43, 4.1], [0.62, 4.56, 8.67], [8.42, 10.06, 0.75], [8.82, 4.47, 10.82], [5.5, 9.31, 3.95], [4.28, 6.11, 2.72], [2.16, 4.56, 1.76], [4.53, 3.37, 0.79], [9.71, 6.25, 1.37], [5.07, 2.3, 6.66], [7.65, 0.89, 6.55], [3.41, 7.99, 5.68], [5.92, 8.31, 9.44], [1.76, 10.63, 9.47], [7.16, 4.05, 6.3]], "Si": [[5.2, 5.4, 3.86], [11.1, 7.83, 3.82]]}}, "density": {"method": "The volume that VASP's r²SCAN+rVV10 gave after the learned potential's quench.", "known_error": "It was 4% from the measured density (root mean square) in 45 oxide glasses and dense films.", "g_per_cm3": 4.8}, "thermal_conductivity": {"method": "Calculated by the harmonic theory of Allen and Feldman, in r²SCAN+rVV10 without spin, by our plane-wave PAW DFT code. That relaxed the cell's atoms again at its volume, to 0.003 eV/Å, and found its force constants by perturbation theory, at 500 eV and Γ. They were interpolated to 4×4×4 wavevectors, with the long-ranged forces of the Born charges. A mode's diffusivity sums its couplings to the others by the heat flux, and we gave that sum's delta function a Gaussian's standard deviation of 1.1 meV, which is four spacings of the lower half of the modes. The modes have Bose–Einstein statistics, and the structure is frozen at every temperature. Anharmonicity, the long free paths of sound waves, any electrons' heat and a film's interfaces are left out.", "known_error": "It usually reads low, and it failed its check on films. For about 55 bulk oxide glasses at room temperature, it gave a median 0.8 of the measured value, and 0.65 to 1.1 for eight in ten. About a quarter of those were measured as diffusivities, which we multiplied by our own heat capacities. For 19 oxide and nitride films the median was 0.8 too, but that range was 0.5 to 1.6, and it predicted the changes between one laboratory's films no better than assuming none. In–Zn and In–Ga–Zn oxides read 0.45 to 0.75, and no oxide of Hf or Zr could be checked. Other temperatures are nearly unchecked, and the cold values can be much lower still, as Si₃N₄'s was at 100 K.", "at_300_k_w_per_m_k": 0.724, "along_x_y_and_z_at_300_k_w_per_m_k": [0.726, 0.764, 0.683], "by_temperature_w_per_m_k": {"100 K": 0.385, "150 K": 0.514, "200 K": 0.607, "250 K": 0.674, "300 K": 0.724, "400 K": 0.789, "500 K": 0.827, "600 K": 0.851}}, "dielectric_response": {"method": "Perturbation theory in r²SCAN+rVV10 by our DFT code, on a shifted 2×2×2 mesh, with the ions' part from the harmonic modes at Γ. One soft mode can dominate that part in a cell.", "known_error": "These weren't themselves checked against measurements. In 356 oxide cells both constants were a median 2% above those of a method in VASP, whose static constant erred by about 25% against measured oxides. That one was 1.6 to 1.8 times too high for five of nine films with much La or Zr, and only 0.4 to 0.6 of the four highest measured constants, those of Nb₂O₅, SrTa₂O₆, LaLuO₃ and a bismuth borate.", "electronic_dielectric_constant": 4.3, "static_dielectric_constant": 19.2, "mean_born_charges_e": {"La": 4.55, "Nb": 5.74, "O": -2.37, "Si": 3.96}}, "run_times": ["r²SCAN+rVV10 relaxation, perturbation theory with a field and Allen–Feldman sums in our DFT code (98 atoms): 558 s on 16 vCPUs (AMD EPYC)."]}